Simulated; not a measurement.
{"reaction": "HfI(OMe)3 → HfI(OMe)2 + OMe", "what": "Loss of OMe from iodotrimethoxohafnium as a radical, in the gas", "ligands": {"OMe": "methoxo"}, "about": "Each species is calculated as one uncharged molecule in vacuum, in its lowest form found, whatever its form in a real solid, liquid or vapour. Molecules are chosen to fill series, and some have never been made.", "series": ["Loss of OMe from MI(OMe)3 as a radical, in the gas", "Loss of X from HfIX3 as a radical, in the gas", "Loss of OMe from Hf(OMe)3Z as a radical, in the gas"], "method": {"program": "The DFT code, in Gaussian basis sets, with all electrons and scalar relativity (X2C).", "structures": "Shapes, conformers and spins were searched with the learned potential OrbMol-v2. The lowest few of each spin were then relaxed in PBE0-D3(BJ), which also gave the harmonic vibrations. That used x2c-TZVPPall on C and H, and the energies' basis on other atoms.", "energies": "Single points on those structures, each with a search for lower electronic states, in x2c-TZVPPall (quadruple zeta from K on) with added diffuse functions, and with no counterpoise correction. Open shells are unrestricted, and so is a singlet where that lowers it. Each species has the spin that is lowest in ωB97M-V, which is the main method. ωB97M(2) is a double hybrid. Its second-order term can fail badly for a partly filled d shell, above all in the first row.", "CCSD(T)": "On restricted Hartree–Fock orbitals, in x2c-TZVPPall, plus MP2's change on going to x2c-QZVPPall with added diffuse functions. Hf to Hg instead have cc-pwCVTZ-PP and cc-pwCVQZ-PP, with core potentials. The valence is correlated, with any shells just under it, and the rest is frozen. It isn't extrapolated to a complete basis.", "thermal_terms": "An ideal gas at 1 bar, of rigid rotors with PBE0-D3(BJ)'s unscaled harmonic vibrations. The entropy of modes under about 100 cm⁻¹ is damped by Grimme's formula. Only one conformer counts, so entropies and free energies of floppy molecules are rough. All the methods share these terms, and the spin–orbit shift.", "charges_and_bond_orders": "Intrinsic charges and spin populations come from the DFT code's own form of intrinsic atomic orbitals, and bond orders are Wiberg–Mayer indices in similar orbitals.", "spin_orbit_coupling": "Its shift is that of self-consistent two-component PBE0, in a triple-zeta basis with spin–orbit core potentials on heavy atoms. A light degenerate radical has its first-order lowering instead, and a free F, Cl or Br atom has its hydride's shift plus that lowering (an atom's from the DFT code's built-in PBE atom)."}, "check_against_measurements": "This reaction counts as unchecked, as the check had too few cases like it. On 30 measured transition metals' bond enthalpies (nearly all to F, Cl or methyl, and none of them to Zr or Hf), ωB97M-V is off by a mean of 18 kJ/mol (4.8%), and passes the marks that were set beforehand.", "check_of_the_search": "Of 139 random reactions that were searched again, with 2.5 times the effort and other random starts, 0 of 263 species and 2 of 32 saddles came out over 4 kJ/mol lower. The largest fall in a barrier was 41 kJ/mol (13%). The reaction enthalpies moved by a mean of 0.1 kJ/mol (0.04%). That leaves out 1 whose repeat hadn't ended.", "products_less_reactants": {"enthalpy_at_298_K_kJ_per_mol": {"ωB97M-V": 492.9, "PBE0-D3(BJ)": 474.9, "r²SCAN-D4": 472.1, "ωB97M(2)": 498.4, "CCSD(T)": 508.7}, "agreement": "The 5 values agree on its sign. They span 37 kJ/mol, or 7% of ωB97M-V's.", "its_parts_kJ_per_mol": {"ωB97M-V electronic energy": 507.5, "spin–orbit shift": -1.4, "PBE0-D3(BJ) zero-point energy": -13.9, "heating to 298 K": 0.8}, "PBE0-D3(BJ)_entropy_at_298_K_J_per_mol_K": 177, "ωB97M-V_Gibbs_energy_at_1_bar_kJ_per_mol": {"298 K": 440, "500 K": 401, "700 K": 362}, "D3(BJ)_dispersion's_part_of_PBE0's_value_kJ_per_mol": 8.2}, "the_broken_bond_in_PBE0-D3(BJ)": {"ligand": "OMe", "distances_Å": {"Hf–O": 1.894}, "bond_order": 1.04, "relaxed_force_constant_N_per_m": 436, "ligand's_intrinsic_charge_e": -0.34, "ligand's_Bader_charge_e": -0.64, "electronic_energy_to_part_the_unrelaxed_fragments_kJ_per_mol": 519, "their_relaxation_afterwards_kJ_per_mol": {"the rest": -26, "the ligand": -4}}, "ceilings_on_the_rate": {"method": "A rough ceiling, as no path was searched: the equilibrium constant, times the rate at which the two products would rejoin if every collision of hard spheres 5 Å across did so, and at most kT/h. A barrier to rejoining, a change of spin or the need to line up makes the real rate lower, perhaps by powers of ten. It's the forward rate alone, in the high-pressure limit, so a small molecule at a reactor's pressure can be far slower, and a surface far faster. The rates aren't checked against measurements, and an error of 10 kJ/mol changes one 8-fold at 300 °C. The methods share their entropies, whose error can be tenfold too, and isn't in the spread.", "200 °C": {"log10_of_the_rate_per_s": {"ωB97M-V": -35.0, "PBE0-D3(BJ)": -33.0, "r²SCAN-D4": -32.7, "ωB97M(2)": -35.6, "CCSD(T)": -36.7}, "spread_across_methods_in_powers_of_ten": 4.0, "in_ωB97M-V": {"set_by": "the products' parting", "ΔH_kJ_per_mol": 492, "log10_of_the_prefactor_of_exp(−ΔH/RT)_per_s": 19.3}}, "300 °C": {"log10_of_the_rate_per_s": {"ωB97M-V": -25.4, "PBE0-D3(BJ)": -23.8, "r²SCAN-D4": -23.5, "ωB97M(2)": -25.9, "CCSD(T)": -26.9}, "spread_across_methods_in_powers_of_ten": 3.3, "in_ωB97M-V": {"set_by": "the products' parting", "ΔH_kJ_per_mol": 491, "log10_of_the_prefactor_of_exp(−ΔH/RT)_per_s": 19.3}}, "400 °C": {"log10_of_the_rate_per_s": {"ωB97M-V": -18.7, "PBE0-D3(BJ)": -17.3, "r²SCAN-D4": -17.1, "ωB97M(2)": -19.1, "CCSD(T)": -19.9}, "spread_across_methods_in_powers_of_ten": 2.8, "in_ωB97M-V": {"set_by": "the products' parting", "ΔH_kJ_per_mol": 490, "log10_of_the_prefactor_of_exp(−ΔH/RT)_per_s": 19.3}}}, "species": [{"species": "HfI(OMe)3", "name": "iodotrimethoxohafnium", "formula": "C3H9HfIO3", "spin": "singlet", "starts_relaxed": {"by the learned potential": 32, "by DFT, until clearly higher": 1}, "in_PBE0-D3(BJ)": {"bonds_to_the_centre": [{"ligand": "I", "count": 1, "distances_Å": {"Hf–I": 2.751}, "bond_order": 0.92, "relaxed_force_constant_N_per_m": 143, "ligand's_intrinsic_charge_e": -0.41}, {"ligand": "OMe", "count": 3, "distances_Å": {"Hf–O": 1.894}, "bond_order": 1.04, "relaxed_force_constant_N_per_m": 436, "ligand's_intrinsic_charge_e": -0.34}], "angles_degrees": {"I–Hf–O": [109], "O–Hf–O": [110]}, "centre's_charge_e": {"intrinsic": 1.42, "Bader": 2.56}, "dipole_moment_D": 3.97, "highest_filled_level_eV": -7.16, "orbital_gap_eV": 6.69, "zero_point_energy_kJ_per_mol": 328.2, "entropy_at_298_K_J_per_mol_K": 513, "strongest_harmonic_infrared_bands_[cm⁻¹,km/mol]": [[503, 155], [1223, 1280], [1268, 251], [3018, 320], [3089, 172]], "atoms_Å": "Hf 0.000 0.000 0.000; I 2.741 -0.093 -0.216; C -1.175 -2.801 1.240; O -0.623 -1.638 0.720; H -0.393 -3.549 1.401; H -1.665 -2.602 2.197; H -1.915 -3.218 0.550; C -0.927 2.456 1.966; O -0.478 1.433 1.143; H -1.668 3.072 1.447; H -1.386 2.049 2.871; H -0.091 3.097 2.260; C -1.383 0.471 -2.937; O -0.751 0.273 -1.717; H -0.640 0.587 -3.731; H -2.003 1.372 -2.910; H -2.021 -0.383 -3.184"}}, {"species": "HfI(OMe)2", "name": "iododimethoxohafnium", "formula": "C2H6HfIO2", "spin": "doublet", "⟨S²⟩_in_ωB97M-V": 0.751, "starts_relaxed": {"by the learned potential": 32, "by DFT, until clearly higher": 1}, "in_PBE0-D3(BJ)": {"bonds_to_the_centre": [{"ligand": "I", "count": 1, "distances_Å": {"Hf–I": 2.737}, "bond_order": 0.95, "relaxed_force_constant_N_per_m": 142, "ligand's_intrinsic_charge_e": -0.41}, {"ligand": "OMe", "count": 2, "distances_Å": {"Hf–O": 1.884}, "bond_order": 1.09, "relaxed_force_constant_N_per_m": 446, "ligand's_intrinsic_charge_e": -0.32}], "angles_degrees": {"I–Hf–O": [121], "O–Hf–O": [117]}, "centre's_charge_e": {"intrinsic": 1.04, "Bader": 1.95}, "centre's_intrinsic_spin_population": 1.04, "dipole_moment_D": 3.78, "highest_filled_level_eV": -4.99, "orbital_gap_eV": 3.32, "zero_point_energy_kJ_per_mol": 218.8, "entropy_at_298_K_J_per_mol_K": 457, "strongest_harmonic_infrared_bands_[cm⁻¹,km/mol]": [[507, 85], [1215, 628], [1247, 341], [3026, 189], [3100, 96]], "atoms_Å": "Hf 0.000 0.000 0.000; I 0.112 2.721 -0.277; C -0.567 -1.515 2.844; O -0.332 -0.805 1.671; H 0.275 -1.396 3.531; H -0.697 -2.580 2.632; H -1.471 -1.144 3.335; C 0.420 -2.091 -2.483; O 0.253 -1.149 -1.472; H 1.484 -2.243 -2.683; H -0.061 -1.747 -3.402; H -0.021 -3.048 -2.194"}}, {"species": "OMe", "name": "methoxyl radical", "formula": "CH3O", "smiles": "C[O]", "spin": "doublet", "⟨S²⟩_in_ωB97M-V": 0.754}], "run_times": ["search over shapes, conformers and spins, with the learned potential OrbMol-v2, 3 runs (5 to 17 atoms): 16 to 82 s each on 4 vCPUs (AMD EPYC).", "PBE0-D3(BJ) relaxations and vibrations, in the DFT code, 2 runs (12 to 17 atoms): 612 to 753 s each on 8 vCPUs (AMD EPYC).", "single points in four functionals, with PBE0's charges and bond orders, in the DFT code, 2 runs (12 to 17 atoms): 182 to 215 s each on 8 vCPUs (AMD EPYC).", "PBE0-D3(BJ) relaxations and vibrations, in the DFT code (5 atoms): 26 s on 4 vCPUs (AMD EPYC).", "single points in four functionals, with PBE0's charges and bond orders, in the DFT code (5 atoms): 17 s on 4 vCPUs (AMD EPYC).", "PBE0 single points without and with spin–orbit coupling, in the DFT code (17 atoms): 19 s on 8 vCPUs (AMD EPYC).", "CCSD(T) in a triple-zeta basis, and MP2 in a quadruple-zeta one, in the DFT code, 2 runs (12 to 17 atoms): 431 to 761 s each on 32 vCPUs (AMD EPYC).", "PBE0 single points without and with spin–orbit coupling, in the DFT code, 2 runs (5 to 12 atoms): 7 to 131 s each on 4 vCPUs (AMD EPYC).", "CCSD(T) in a triple-zeta basis, and MP2 in a quadruple-zeta one, in the DFT code, in which at least one calculation stopped for want of memory (12 atoms): 176 s on 16 vCPUs (AMD EPYC).", "CCSD(T) in a triple-zeta basis, and MP2 in a quadruple-zeta one, in the DFT code (5 atoms): 16 s on 4 vCPUs (AMD EPYC).", "PBE0-D3(BJ) single points of the two unrelaxed fragments, in the DFT code (12 atoms): 34 s on 8 vCPUs (AMD EPYC)."]}